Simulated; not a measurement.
{"property": "core-level binding energies and their shifts (XPS)", "surface": "bare Cu(111)", "species": "What this step leaves on the surface.", "step": "Dissociative adsorption, on bare Cu(111): CCTBA dissociates at its Co–C bond", "equation": "CCTBA → CO* + C₁₁H₁₀Co₂O₅*", "notation": "A star marks what is bound to the surface.", "molecules": ["CCTBA, dicobalt hexacarbonyl tert-butylacetylene"], "structure_from": "r²SCAN+rVV10 in our DFT code relaxed it, after a search with a learned potential. In that functional the step's energy is -2.49 eV, where a negative one is downhill. That doesn't show that the step occurs, and the product may have lower forms.", "series": ["Core levels after a step on several surfaces: CCTBA dissociates at its Co–C bond, changing the surface"], "slab": "The slab was cut from the bulk crystal, with 4 atomic layers. The lowest 2 are held at the bulk's places. Here its cell has 64 Cu, 12 C, 2 Co, 6 O and 10 H in all, on 0.88 nm², which makes 1.14 of the added species per nm².", "definition": "A binding energy is the energy that takes one electron out of that atom's core shell, with the other electrons relaxed and the nuclei held, as in the main line of an X-ray photoelectron spectrum (XPS). It counts from the Fermi level. For a shift from a gas, the clean face's work function is added. A shift is this line less the other, so that a positive one is a higher binding energy. Its initial-state part is the change in the depth of the shell's Kohn–Sham level without a hole, and its final-state part is the rest, which is negative where the hole is better screened. Satellites, multiplets and vibrations are left out.", "method": "Plane-wave PAW DFT in VASP 6.6.1, in r²SCAN, RPBE and PBEsol, all on that one structure, with a cutoff of 450 eV, real-space projectors, Gaussian smearing of 0.15 eV, a shifted 4×4 mesh, and the Coulomb kernel cut off across the vacuum. The PAW files are Cu, C, Co, O and H. Each energy is the difference of two self-consistent total energies, with and without the hole (ΔSCF). The hole is spherical and has no spin, and the rest of the core is frozen. The runs have no spin. The electron goes to the Fermi level. Our own classical correction, for a charge and its mirror image with the calculated dipole, takes out the repulsion of the hole's periodic images. Charges are Bader's, from critic2, and count the hole's own. They're only a rough guide to a shift, since a hole makes its atom's basin swell, and the border between two atoms of one element moves easily. So a species' gain of Bader electrons overstates what the hole draws from the slab, most of all where its atom is bonded to the surface. A bond here is a distance within about 0.4 Å of the sum of two covalent radii.", "scale": "The calculation gives only differences, so each functional is made to match one measured line of each element, which no shift depends on: Co 2p3/2 at 778.06 eV from the Fermi level in CoTe₂ (as given by Shelke et al., 2025); C 1s at 290.84 eV in CH4 gas (as given by Wang and Chong, 2025); O 1s at 539.9 eV in H2O gas (as given by Ozaki et al., 2016); Cu 2p3/2 at 932.7 eV from the Fermi level in copper (as given by the X-Ray Data Booklet).", "known_errors": "Our lab check was on faces of metals, clean and with atoms or small molecules. r²SCAN missed 19 measured shifts of the substrate's own top atoms by 0.07 eV on average, or 20% of their mean size (RPBE by 0.06 eV and PBEsol by 0.06 eV), and by 0.1 at most, and had the right sign in 15 of the 15 of 0.2 eV or more. It missed 34 binding energies by 0.20 eV on average, or 0.05% (RPBE by 0.26 eV and PBEsol by 0.27 eV), and by 0.7 at most. In a change of those from one species or surface to another it missed by 0.29 eV, or 23% of the changes' mean size. That met our own marks. It had no case like this one, with such a species on this sort of substrate, so these values' errors may be larger. A transition metal's own line in a compound is less sure: r²SCAN missed 6 measured shifts of Ti, Cr, Fe and Co between gases by 0.45 eV on average, or 18% (HSE06 by 0.30 eV). The scale of Co is set in a metallic crystal, and carries over to other materials less well. On such scales r²SCAN's binding energies of gases were off from measurements by -0.1 to +0.1 eV for Sn, -1.2 to -0.3 eV for Ti, -1.1 to -0.3 eV for Cr, +0.3 to +0.4 eV for Fe and +0.2 to +0.9 eV for Co (at most 0.3%), and no other element was tested. A distance between such a line and another element's has that error too, and shifts between like compounds should be surer. On the molecules by which we chose the PAW files, r²SCAN's shifts differed on average from those of all-electron PySCF, whose whole core relaxes, by 0.04 eV for Co (5%; 2 molecules; 0.17 eV in the final-state part alone), 0.05 eV for C (1%; 10 molecules; 0.03 eV in the final-state part alone), 0.03 eV for O (2%; 8 molecules; 0.05 eV in the final-state part alone) and 0.09 eV for Cu (16%; 3 molecules; 0.10 eV in the final-state part alone). In tests on Al, Cu or Ru, a line moved by 0.02 eV on average and 0.07 at most with the holes twice as far apart, at the same coverage (6 holes, in PBEsol); by 0.01 eV on average and 0.02 at most with a finer k-mesh (6 holes, in PBEsol); by 0.04 eV on average and 0.14 at most with a cutoff of 600 eV and exact projectors (6 holes, in r²SCAN). At the top of a tall species the holes' distance moved one by 0.11 eV. No thicker slab of a metal was tested. No shift of a surface species from a free molecule was checked against measurements, and such a one also has the error of the face's vacuum level. The lines are for this coverage, and include the field of the species in the other cells. In three PBEsol tests outside metals, a quarter of the coverage moved a line by 0.14 to 0.37 eV, or 14 to 27% of the species' change to the vacuum level. A line also depends on its structure: bonds 0.02 Å shorter moved one molecule's Hf 4f by 0.22 eV.", "not_calculated": "The lines of 3 further sorts of atom in or beside the species.", "substrate": {"about": "Its own lines are of a hole in a supercell of 64 atoms of the bulk crystal, at the slab's calculated lattice. The scales' crystals have lattices of their own, so even a pure metal's line can differ a little from the one that sets its scale.", "binding_energy_eV": {"Cu 2p3/2": {"r²SCAN": 932.8, "RPBE": 932.81, "PBEsol": 932.81}}, "clean_face's_work_function_eV": {"r²SCAN": 4.85, "RPBE": 4.61, "PBEsol": 4.92}, "work_function_with_the_species_in_r²SCAN_eV": 4.46}, "lines": [{"line": "Co 2p3/2", "atom": "Co1", "which_is": "Co in C11H10Co2O5, bonded to 4 C, and to 3 Cu of the surface", "atoms_like_it_with_itself": 1, "bond_lengths_ang": {"C": [1.76, 1.77, 1.91, 1.93], "surface Cu": [2.48, 2.53, 2.55]}, "height_over_the_clean_face's_outermost_heavy_atom_ang": 2.1, "binding_energy_eV": {"r²SCAN": 779.29, "RPBE": 779.32, "PBEsol": 779.3}, "shifts": [{"from": "free CCTBA's Co bonded to 5 C and Co", "eV": {"r²SCAN": -2.73, "RPBE": -2.81, "PBEsol": -2.63}, "initial-state_part_in_r²SCAN_eV": -0.52, "final-state_part_in_r²SCAN_eV": -2.21}], "in_r²SCAN": {"bader_charge_without_and_with_the_hole_e": [0.44, 0.32], "species'_gain_of_bader_electrons_with_the_hole": 0.89, "correction_for_the_hole's_images_already_included_eV": 0.0}}, {"line": "C 1s", "atom": "C2", "which_is": "C in CO, bonded to O, and to 3 Cu of the surface", "atoms_like_it_with_itself": 1, "bond_lengths_ang": {"O": [1.17], "surface Cu": [2.01, 2.01, 2.04]}, "height_over_the_clean_face's_outermost_heavy_atom_ang": 1.4, "binding_energy_eV": {"r²SCAN": 285.62, "RPBE": 285.52, "PBEsol": 285.76}, "shifts": [{"from": "free CCTBA's C bonded to O and Co (the mean of 6 such atoms, at 293.23 eV in r²SCAN, which lie from 293.15 to 293.38)", "eV": {"r²SCAN": -2.76, "RPBE": -2.77, "PBEsol": -2.56}, "initial-state_part_in_r²SCAN_eV": 0.39, "final-state_part_in_r²SCAN_eV": -3.15}], "in_r²SCAN": {"bader_charge_without_and_with_the_hole_e": [0.71, 0.01], "species'_gain_of_bader_electrons_with_the_hole": 1.18, "correction_for_the_hole's_images_already_included_eV": 0.0}}, {"line": "O 1s", "atom": "O3", "which_is": "O in C11H10Co2O5, bonded to C", "atoms_like_it_with_itself": 4, "bond_lengths_ang": {"C": [1.16]}, "height_over_the_clean_face's_outermost_heavy_atom_ang": 2.8, "binding_energy_eV": {"r²SCAN": 531.87, "RPBE": 531.83, "PBEsol": 531.92}, "shifts": [{"from": "free CCTBA's O bonded to C", "eV": {"r²SCAN": -2.8, "RPBE": -2.87, "PBEsol": -2.7}, "initial-state_part_in_r²SCAN_eV": -0.37, "final-state_part_in_r²SCAN_eV": -2.43}], "in_r²SCAN": {"bader_charge_without_and_with_the_hole_e": [-1.17, -0.75], "species'_gain_of_bader_electrons_with_the_hole": 0.84, "range_of_the_like_atoms'_initial-state_shifts_from_this_one_eV": [-0.07, 0.25], "correction_for_the_hole's_images_already_included_eV": -0.01}}, {"line": "O 1s", "atom": "O4", "which_is": "O in C11H10Co2O5, bonded to C", "atoms_like_it_with_itself": 1, "bond_lengths_ang": {"C": [1.14]}, "height_over_the_clean_face's_outermost_heavy_atom_ang": 4.1, "doubt": "The hole draws much of an electron from the slab, although it lies over 4 Å above the surface. That state may be weak in a spectrum, whose main line would then lie higher.", "binding_energy_eV": {"r²SCAN": 533.1, "RPBE": 533.04, "PBEsol": 533.11}, "shifts": [{"from": "free CCTBA's O bonded to C", "eV": {"r²SCAN": -1.57, "RPBE": -1.66, "PBEsol": -1.51}, "initial-state_part_in_r²SCAN_eV": 0.38, "final-state_part_in_r²SCAN_eV": -1.95}], "in_r²SCAN": {"bader_charge_without_and_with_the_hole_e": [-1.13, -0.71], "species'_gain_of_bader_electrons_with_the_hole": 0.91, "correction_for_the_hole's_images_already_included_eV": -0.03}}, {"line": "Co 2p3/2", "atom": "Co5", "which_is": "Co in C11H10Co2O5, bonded to 5 C, and to Cu of the surface", "atoms_like_it_with_itself": 1, "bond_lengths_ang": {"C": [1.76, 1.84, 1.87, 2.02, 2.16], "surface Cu": [2.73]}, "height_over_the_clean_face's_outermost_heavy_atom_ang": 2.3, "binding_energy_eV": {"r²SCAN": 779.52, "RPBE": 779.58, "PBEsol": 779.59}, "shifts": [{"from": "free CCTBA's Co bonded to 5 C and Co", "eV": {"r²SCAN": -2.5, "RPBE": -2.55, "PBEsol": -2.35}, "initial-state_part_in_r²SCAN_eV": -0.2, "final-state_part_in_r²SCAN_eV": -2.3}], "in_r²SCAN": {"bader_charge_without_and_with_the_hole_e": [0.5, 0.39], "species'_gain_of_bader_electrons_with_the_hole": 0.92, "correction_for_the_hole's_images_already_included_eV": 0.0}}, {"line": "C 1s", "atom": "C6", "which_is": "C in C11H10Co2O5, bonded to O and Co, and to Cu of the surface", "atoms_like_it_with_itself": 2, "bond_lengths_ang": {"O": [1.16], "Co": [1.76], "surface Cu": [2.19]}, "height_over_the_clean_face's_outermost_heavy_atom_ang": 2.3, "binding_energy_eV": {"r²SCAN": 285.93, "RPBE": 285.8, "PBEsol": 286.01}, "shifts": [{"from": "free CCTBA's C bonded to O and Co (the mean of 6 such atoms, at 293.23 eV in r²SCAN, which lie from 293.15 to 293.38)", "eV": {"r²SCAN": -2.45, "RPBE": -2.49, "PBEsol": -2.31}, "initial-state_part_in_r²SCAN_eV": 0.05, "final-state_part_in_r²SCAN_eV": -2.5}], "in_r²SCAN": {"bader_charge_without_and_with_the_hole_e": [0.84, 0.2], "species'_gain_of_bader_electrons_with_the_hole": 0.92, "correction_for_the_hole's_images_already_included_eV": -0.01}}, {"line": "C 1s", "atom": "C7", "which_is": "C in C11H10Co2O5, bonded to O and Co, and to Cu of the surface", "atoms_like_it_with_itself": 2, "bond_lengths_ang": {"O": [1.17], "Co": [1.84], "surface Cu": [2.05]}, "height_over_the_clean_face's_outermost_heavy_atom_ang": 2.1, "binding_energy_eV": {"r²SCAN": 286.05, "RPBE": 285.93, "PBEsol": 286.15}, "shifts": [{"from": "free CCTBA's C bonded to O and Co (the mean of 6 such atoms, at 293.23 eV in r²SCAN, which lie from 293.15 to 293.38)", "eV": {"r²SCAN": -2.33, "RPBE": -2.35, "PBEsol": -2.17}, "initial-state_part_in_r²SCAN_eV": 0.47, "final-state_part_in_r²SCAN_eV": -2.8}], "in_r²SCAN": {"bader_charge_without_and_with_the_hole_e": [0.82, 0.15], "species'_gain_of_bader_electrons_with_the_hole": 1.0, "range_of_the_like_atoms'_initial-state_shifts_from_this_one_eV": [0.0, 0.08], "correction_for_the_hole's_images_already_included_eV": 0.0}}, {"line": "C 1s", "atom": "C8", "which_is": "C in C11H10Co2O5, bonded to H, C and 2 Co", "atoms_like_it_with_itself": 1, "bond_lengths_ang": {"H": [1.08], "C": [1.33], "Co": [1.91, 2.02]}, "height_over_the_clean_face's_outermost_heavy_atom_ang": 3.4, "binding_energy_eV": {"r²SCAN": 283.77, "RPBE": 283.81, "PBEsol": 283.95}, "shifts": [{"from": "free CCTBA's C bonded to H, C and 2 Co", "eV": {"r²SCAN": -1.56, "RPBE": -1.67, "PBEsol": -1.5}, "initial-state_part_in_r²SCAN_eV": 0.33, "final-state_part_in_r²SCAN_eV": -1.89}], "in_r²SCAN": {"bader_charge_without_and_with_the_hole_e": [-0.31, -1.26], "species'_gain_of_bader_electrons_with_the_hole": 0.88, "correction_for_the_hole's_images_already_included_eV": -0.02}}, {"line": "C 1s", "atom": "C9", "which_is": "C in C11H10Co2O5, bonded to O and Co", "atoms_like_it_with_itself": 1, "bond_lengths_ang": {"O": [1.14], "Co": [1.76]}, "height_over_the_clean_face's_outermost_heavy_atom_ang": 3.4, "binding_energy_eV": {"r²SCAN": 286.55, "RPBE": 286.36, "PBEsol": 286.57}, "shifts": [{"from": "free CCTBA's C bonded to O and Co (the mean of 6 such atoms, at 293.23 eV in r²SCAN, which lie from 293.15 to 293.38)", "eV": {"r²SCAN": -1.83, "RPBE": -1.93, "PBEsol": -1.75}, "initial-state_part_in_r²SCAN_eV": 0.42, "final-state_part_in_r²SCAN_eV": -2.25}], "in_r²SCAN": {"bader_charge_without_and_with_the_hole_e": [1.04, 0.39], "species'_gain_of_bader_electrons_with_the_hole": 0.96, "correction_for_the_hole's_images_already_included_eV": 0.0}}, {"line": "C 1s", "atom": "C10", "which_is": "C in C11H10Co2O5, bonded to 2 C and 2 Co", "atoms_like_it_with_itself": 1, "bond_lengths_ang": {"C": [1.33, 1.51], "Co": [1.93, 2.16]}, "height_over_the_clean_face's_outermost_heavy_atom_ang": 3.6, "binding_energy_eV": {"r²SCAN": 283.91, "RPBE": 283.94, "PBEsol": 284.13}, "shifts": [{"from": "free CCTBA's C bonded to 2 C and 2 Co", "eV": {"r²SCAN": -1.57, "RPBE": -1.69, "PBEsol": -1.51}, "initial-state_part_in_r²SCAN_eV": 0.44, "final-state_part_in_r²SCAN_eV": -2.01}], "in_r²SCAN": {"bader_charge_without_and_with_the_hole_e": [-0.24, -1.19], "species'_gain_of_bader_electrons_with_the_hole": 0.9, "correction_for_the_hole's_images_already_included_eV": -0.02}}, {"line": "Cu 2p3/2", "atom": "Cu11", "which_is": "surface Cu bonded to 9 Cu, and to C and Co of the species", "atoms_like_it_with_itself": 2, "bond_lengths_ang": {"Cu": "2.50 to 2.59", "species C": [2.19], "species Co": [2.53]}, "height_over_the_clean_face's_outermost_heavy_atom_ang": 0.1, "binding_energy_eV": {"r²SCAN": 932.83, "RPBE": 932.83, "PBEsol": 932.83}, "shifts": [{"from": "the substrate's own line", "eV": {"r²SCAN": 0.03, "RPBE": 0.02, "PBEsol": 0.02}, "initial-state_part_in_r²SCAN_eV": 0.05, "final-state_part_in_r²SCAN_eV": -0.02}], "in_r²SCAN": {"bader_charge_without_and_with_the_hole_e": [0.07, 0.57], "range_of_the_like_atoms'_initial-state_shifts_from_this_one_eV": [0.0, 0.07], "correction_for_the_hole's_images_already_included_eV": 0.0}}, {"line": "Cu 2p3/2", "atom": "Cu12", "which_is": "surface Cu bonded to 9 Cu, and to 2 Co of the species", "atoms_like_it_with_itself": 1, "bond_lengths_ang": {"Cu": "2.46 to 2.55", "species Co": [2.48, 2.73]}, "height_over_the_clean_face's_outermost_heavy_atom_ang": 0.0, "binding_energy_eV": {"r²SCAN": 932.65, "RPBE": 932.65, "PBEsol": 932.65}, "shifts": [{"from": "the substrate's own line", "eV": {"r²SCAN": -0.16, "RPBE": -0.16, "PBEsol": -0.16}, "initial-state_part_in_r²SCAN_eV": -0.25, "final-state_part_in_r²SCAN_eV": 0.09}], "in_r²SCAN": {"bader_charge_without_and_with_the_hole_e": [-0.06, 0.46], "correction_for_the_hole's_images_already_included_eV": 0.0}}, {"line": "Cu 2p3/2", "atom": "Cu13", "which_is": "surface Cu bonded to 9 Cu, and to C of the species", "atoms_like_it_with_itself": 5, "bond_lengths_ang": {"Cu": "2.49 to 2.53", "species C": [2.01]}, "height_over_the_clean_face's_outermost_heavy_atom_ang": 0.0, "binding_energy_eV": {"r²SCAN": 933.06, "RPBE": 933.06, "PBEsol": 933.06}, "shifts": [{"from": "the substrate's own line", "eV": {"r²SCAN": 0.26, "RPBE": 0.25, "PBEsol": 0.25}, "initial-state_part_in_r²SCAN_eV": 0.29, "final-state_part_in_r²SCAN_eV": -0.03}], "in_r²SCAN": {"bader_charge_without_and_with_the_hole_e": [0.11, 0.57], "range_of_the_like_atoms'_initial-state_shifts_from_this_one_eV": [-0.09, 0.28], "correction_for_the_hole's_images_already_included_eV": 0.0}}], "agreement_of_the_functionals": {"shifts_whose_sign_they_agree_on": 12, "shifts_whose_sign_they_disagree_on": 0, "other_shifts_within_0.1_eV_of_zero_in_one_or_more": 1, "their_mean_span": "0.14 eV, or 8% of the shifts' mean size"}, "clean_face's_top_atoms'_binding_energies_in_r²SCAN_eV": ["Cu bonded to 9 Cu, 0.0 Å deep: 932.48", "Cu bonded to 12 Cu, 2.0 Å deep: 932.77"], "structure": {"about": "In Å, with z along the outward normal. The atoms with lines are numbered, and the rest of the species and the slab's nearest atoms follow.", "cell_ang": [[10.07, 0.0, 0.0], [-5.035, 8.721, 0.0], [0.0, 0.0, 23.0]], "atoms": ["Co1 0.00 0.00 0.00", "C2 2.37 -4.50 -0.65", "O3 -0.77 -2.68 0.70", "O4 4.16 2.81 1.97", "Co5 2.34 1.44 0.16", "C6 -0.39 -1.71 0.19", "C7 3.60 0.11 -0.01", "C8 0.65 1.29 1.25", "C9 3.44 2.24 1.28", "C10 1.24 0.12 1.47", "Cu11 -0.18 -1.56 -1.99", "Cu12 1.09 0.65 -2.13", "Cu13 2.31 -5.91 -2.09", "C 0.39 -0.79 3.54", "C 1.66 -0.69 2.67", "C 2.74 0.06 3.45", "C 2.14 -2.10 2.33", "O 2.40 -4.58 0.51", "C -1.63 0.67 0.15", "O -2.58 0.98 0.74", "O 4.38 -0.62 0.47", "C 1.65 3.15 -0.17", "O 1.22 4.11 0.35", "H 0.62 -1.38 4.43", "H -0.42 -1.29 3.01", "H 0.05 0.20 3.86", "H 2.43 1.08 3.69", "H 2.93 -0.47 4.39", "H 3.68 0.09 2.90", "H 1.36 -2.69 1.87", "H 3.00 -2.08 1.66", "H 2.44 -2.61 3.25", "H 0.19 2.11 1.78", "Cu 2.32 2.84 -2.02", "Cu 3.58 -3.72 -2.06", "Cu 1.08 -3.74 -2.04", "Cu 3.59 0.64 -1.99", "Cu -1.46 0.65 -1.99", "Cu 2.33 1.37 -4.12", "Cu 1.06 -0.81 -4.14", "Cu 2.35 -7.36 -4.12", "Cu -0.19 1.35 -4.14", "Cu 2.32 -1.54 -2.12", "Cu 1.06 -8.09 -2.15", "Cu -0.20 -5.91 -2.13", "Cu -1.45 -3.72 -2.15", "Cu -0.20 2.80 -2.15", "Cu 1.06 -5.18 -4.16", "Cu 3.59 -5.18 -4.15", "Cu -0.16 -2.98 -4.10", "Cu -2.72 -1.55 -2.14", "Cu -1.43 -0.81 -4.11", "Cu 6.10 -3.70 -2.13", "Cu 4.85 -1.55 -2.13", "Cu 3.58 -0.80 -4.12", "Cu 1.08 3.54 -4.14", "Cu -0.21 -7.37 -4.13"]}, "run_times": ["the ground state of a slab in VASP, in PBEsol and then RPBE and then r²SCAN (94 atoms): 2,839 s on 16 vCPUs (AMD EPYC).", "a core hole of a slab in VASP, in PBEsol and then RPBE and then r²SCAN, 13 runs (94 atoms): 1,984 to 3,788 s each on 16 vCPUs (AMD EPYC, Intel Xeon)."]}